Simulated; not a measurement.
{"formula": "SrPt4Zn8", "space_group": "I4/mmm", "property": "optical response and colour of a metal", "method": {"name": "r²SCAN", "program": "dft", "known_error": "In our tests on 21 metals, its reflectance near 633 nm missed the measured one by 4 percentage points in the median, but by 19 to 28 in copper, TiN and AuAl₂, and in an earlier test by 38 in VN."}, "notes": ["The spectrum is that of independent particles, without local fields or spin–orbit coupling. The free electrons' damping isn't calculated, but taken as 0.1 eV. The transitions between bands are smeared by 0.1 eV, and their lifetimes, which would smooth peaks and dips, are left out.", "A reflectance is a flat surface's at normal incidence, and the colour is that of its mirror reflection in daylight. They and ε are means over polarisations. The film is free-standing and has that mean ε, and the sunlight is AM1.5G. The sphere is far smaller than the wavelength, and a value for a range is a mean over photon energy.", "The lowest plasmon is taken as the first energy at which ε₁ rises through zero with an ε₂ under 2, or under 5 if that zero is sharp. The strongest peak of energy loss can lie far higher. Over 8 eV ε₁ often grazes zero, so the plasmon can be many eV wide, and another zero could have counted. Its energy hasn't been tested against measurement."], "values": {"unscreened_plasma_energy_of_free_electrons_eV": 5.49, "least_unscreened_plasma_energy_over_polarisations_eV": 4.33, "polarisation_of_plasmon_and_onset": "across c", "lowest_plasmon_eV": 12.85, "interband_onset_eV": null, "reflectance_percent": {"450 nm": 51, "550 nm": 65, "633 nm": 72, "650 nm": 73}, "permittivity_at_633_nm": {"ε1": -12, "ε2": 8.7}, "interband_ε2": {"0.5 eV": 109, "0.75 eV": 50, "1 eV": 30, "1.25 eV": 18, "1.5 eV": 16, "2 eV": 7.9, "3 eV": 7.5, "5 eV": 5.8}, "plasmonic_quality_−ε1/ε2_at_633_nm": 1.3, "colour_CIELAB": {"L*": 84, "a*": 1, "b*": 13, "C*": 13}, "sunlight_absorbed_by_an_opaque_piece_percent": 30, "daylight_through_a_10_nm_film_percent": 44, "width_of_hyperbolic_range_eV": 0.0, "absorption_of_a_small_sphere_in_water_um2_per_um3": {"400 to 700 nm": 27, "700 to 1350 nm": 4.1}, "mean_interband_ε2_from_800_to_2500_nm": 39}, "structure": {"cell": {"a": 8.779, "c": 5.483}, "sites": [["Sr", "2a", 0, 0, 0], ["Pt", "8f", 0.25, 0.25, 0.25], ["Zn", "8i", 0.3487, 0, 0], ["Zn", "8j", 0.2712, 0.5, 0]], "relaxed_in": "r²SCAN", "starting_structure": "a calculated one from the Alexandria database"}, "ground_state": {"method": "r²SCAN", "program": "dft", "energy_above_hull_meV_per_atom": 45, "magnetic_order": "none"}, "notes_on_the_results": {"notes": ["The free electrons' plasma energy is 5.49 eV (6.0 across c and 4.3 along c). The plasmon is given for light polarised across c, where the crystal conducts best. That polarisation's ε₁ first rises through zero at 4.95 eV, but with an ε₂ of 5.2 that is too damped to count as a plasmon. The lowest zero that is sharp, or has little loss, is the plasmon at 12.85 eV.", "Up to 8 eV, the mean ε₂ of the transitions between bands has a local peak of 9.1 at 4.0 eV. For light polarised across c, the ε₂ of the transitions between bands is already over 1 at 0.3 eV, the lowest energy that is looked at, so no onset is given. A clear window, in which it stays under 1 just above the plasmon, is looked for only where the plasmon lies under 5 eV.", "At 633 nm, by axis, ε is −17 + 6.9i across c and −0.59 + 12i along c. Depending on the polarisation, it reflects 84% across c and 46% along c, a contrast of 38 points.", "The absorption of a small sphere of it in water has no strong, clear peak between 0.5 and 5 eV, but rises to 70 μm² per μm³ by 5 eV. The sphere's plasmon needs ε₁ near −3.5 and a small ε₂.", "From 2.03 eV to 4.11 eV, ε₁ is negative for one polarisation and positive for another, and that is the widest of several such stretches. But to count as hyperbolic it has to be larger in size than ε₂ in both, and no such range is 0.05 eV wide. Within that stretch it comes nearest at 2.88 eV, where ε is −4.0 + 5.7i across c and 3.7 + 11i along c."]}, "run_times": {"this_property": ["r²SCAN single point with independent-particle optics (13 atoms, 320 k-points, 80-point k-mesh for the optics, 180 bands, k·p interpolation between the k-points): 2.6 min on 4 vCPUs (AMD EPYC)."]}}